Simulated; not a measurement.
{"formula": "Y2Ga3Sn", "space_group": "Pmm2", "property": "optical response and colour of a metal", "method": {"name": "r²SCAN", "program": "dft", "known_error": "In our tests on 21 metals, its reflectance near 633 nm missed the measured one by 4 percentage points in the median, but by 19 to 28 in copper, TiN and AuAl₂, and in an earlier test by 38 in VN."}, "notes": ["The spectrum is that of independent particles, without local fields or spin–orbit coupling. The free electrons' damping isn't calculated, but taken as 0.1 eV. The transitions between bands are smeared by 0.1 eV, and their lifetimes, which would smooth peaks and dips, are left out.", "A reflectance is a flat surface's at normal incidence, and the colour is that of its mirror reflection in daylight. They and ε are means over polarisations. The film is free-standing and has that mean ε, and the sunlight is AM1.5G. The sphere is far smaller than the wavelength, and a value for a range is a mean over photon energy. The dip is the lowest clear local minimum from 390 to 750 nm, and its place is only rough.", "The lowest plasmon is taken as the first energy at which ε₁ rises through zero with an ε₂ under 2, or under 5 if that zero is sharp. The strongest peak of energy loss can lie far higher. Over 8 eV ε₁ often grazes zero, so the plasmon can be many eV wide, and another zero could have counted. Its energy hasn't been tested against measurement."], "values": {"unscreened_plasma_energy_of_free_electrons_eV": 4.29, "least_unscreened_plasma_energy_over_polarisations_eV": 3.76, "polarisation_of_plasmon_and_onset": "along b", "lowest_plasmon_eV": 14.02, "interband_onset_eV": null, "reflectance_percent": {"450 nm": 49, "550 nm": 60, "633 nm": 64, "650 nm": 63}, "permittivity_at_633_nm": {"ε1": -0.89, "ε2": 39}, "dip_in_reflectance": {"wavelength_nm": 390, "reflectance_percent": 46}, "interband_ε2": {"0.5 eV": 4.7, "0.75 eV": 5.2, "1 eV": 7.8, "1.25 eV": 15, "1.5 eV": 24, "2 eV": 36, "3 eV": 14, "5 eV": 8.0}, "plasmonic_quality_−ε1/ε2_at_633_nm": 0.02, "colour_CIELAB": {"L*": 82, "a*": 1, "b*": 10, "C*": 10}, "sunlight_absorbed_by_an_opaque_piece_percent": 46, "daylight_through_a_10_nm_film_percent": 19, "width_of_hyperbolic_range_eV": 0.0, "absorption_of_a_small_sphere_in_water_um2_per_um3": {"400 to 700 nm": 14, "700 to 1350 nm": 3.1}, "mean_interband_ε2_from_800_to_2500_nm": 11}, "structure": {"cell": {"a": 4.15, "b": 4.286, "c": 7.471}, "sites": [["Y", "1a", 0, 0, 0], ["Y", "1b", 0, 0.5, 0.5195], ["Ga", "1c", 0.5, 0, 0.3633], ["Ga", "1c", 0.5, 0, 0.6833], ["Ga", "1d", 0.5, 0.5, 0.8291], ["Sn", "1d", 0.5, 0.5, 0.1745]], "relaxed_in": "r²SCAN", "starting_structure": "a guess, made by putting other elements into a structure that a learned potential had relaxed, and scaling its cell"}, "ground_state": {"method": "r²SCAN", "program": "dft", "energy_above_hull_meV_per_atom": 69, "magnetic_order": "none"}, "notes_on_the_results": {"notes": ["The free electrons' plasma energy is 4.29 eV (3.8 along a, 4.5 along b and 4.5 along c). The plasmon is given for light polarised along b, where the crystal conducts best. That polarisation's ε₁ first rises through zero at 0.86 eV, but with an ε₂ of 11 that is too damped to count as a plasmon. The lowest zero that is sharp, or has little loss, is the plasmon at 14.02 eV. By axis, the lowest plasmons are: 0.76 eV along a, none under 8 eV (a zero at 0.86 eV is too damped) along b and none under 8 eV (a zero at 0.86 eV is too damped) along c.", "Up to 8 eV, the mean ε₂ of the transitions between bands has local peaks of 41 at 1.9 eV and 17 at 3.6 eV. For light polarised along b, the ε₂ of the transitions between bands is already over 1 at 0.3 eV, the lowest energy that is looked at, so no onset is given. A clear window, in which it stays under 1 just above the plasmon, is looked for only where the plasmon lies under 5 eV.", "At 633 nm, by axis, ε is −3.1 + 31i along a, −0.66 + 42i along b and 1.1 + 43i along c. Depending on the polarisation, it reflects 62% along a, 65% along b and 65% along c, a contrast of 3 points.", "Between 0.5 and 5 eV, a small sphere of it in water absorbs with its most prominent peak at 0.73 eV, where its cross-section for each volume is 8.3 μm² per μm³ and ε is −2.6 + 4.7i for the polarisation that absorbs most. By 5 eV that cross-section has risen further, to 58. The sphere's plasmon needs ε₁ near −3.5 and a small ε₂.", "From 5.16 eV to 6.22 eV, ε₁ is negative for one polarisation and positive for another, and that is the widest of several such stretches. But to count as hyperbolic it has to be larger in size than ε₂ in both, and no such range is 0.05 eV wide. Within that stretch it comes nearest at 5.64 eV, where ε is 1.5 + 7.0i along a, −5.4 + 7.0i along b and −5.9 + 6.8i along c."]}, "run_times": {"this_property": ["r²SCAN single point with independent-particle optics (6 atoms, 450 k-points, 225-point k-mesh for the optics, 86 bands, k·p interpolation between the k-points): 67 s on 4 vCPUs (AMD EPYC)."]}}